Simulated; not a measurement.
{"formula": "Ti3W", "space_group": "Fm-3m", "property": "dilute substitutional solute", "of": {"solute": "P"}, "method": {"name": "r²SCAN supercell, relaxed in a fixed cell and corrected for its strain", "program": "dft", "known_error": "In pure non-magnetic metals, plain r²SCAN missed 22 measured heats of solution by 0.13 eV on average and up to 0.5, 32 changes of volume by 0.6 Å³ and up to 3.8, with transition metals' the worst, and 18 bindings with a vacancy by 0.07 eV and up to 0.2, and all three heats at saturation were 0.3 to 0.7 eV too high; no compound was checked; no magnet was checked in this functional."}, "notes": ["One atom of P took the place of one of W or Ti in a ferromagnetic supercell of 64 atoms that repeats every 11.1 Å, and the atoms were relaxed in the fixed cell. Each of three unlike sites was calculated.", "No site between the atoms was calculated. Each relaxation kept its starting symmetry, so a lower form with less would have been missed. Zero-point motion and the entropy of vibrations are left out.", "An element's sites are numbered in the order in which the structure lists them.", "The values leave out spin–orbit coupling.", "The remaining notes are on the crystal's structure and ground state.", "r²SCAN can give a metal moments that are too large, or that the real one lacks, and can choose the wrong order."], "values": {"replaces": "W", "heat_of_solution_from_its_element_eV": -2.61, "chemical_potential_of_the_replaced_atom_for_that_heat_from_its_element_eV": -0.11, "heat_of_solution_at_saturation_eV": 1.1, "change_of_volume_Å3_per_solute_atom": -1.8}, "structure": {"cell": {"a": 6.418}, "sites": [["Ti", "4a", 0, 0, 0], ["Ti", "8c", 0.25, 0.25, 0.25], ["W", "4b", 0.5, 0.5, 0.5]], "relaxed_in": "r²SCAN", "starting_structure": "an ordered model of a disordered alloy, made by putting other elements into a structure from the Materials Project or the Crystallography Open Database and relaxing it with the learned potential PET-OMat"}, "ground_state": {"method": "r²SCAN", "program": "dft", "energy_above_hull_meV_per_atom": 81, "magnetic_order": "ferromagnetic"}, "notes_on_the_results": {"notes": ["Its heat of solution on W is −2.61 eV, counted from black P (space group Cmce; measured enthalpies usually start from red P or else from white P, which lies higher), so dissolving it gives off heat. That is for the growth of the host that favours the solute most, with a chemical potential, counted from the element at 0 K, of −0.11 eV for W, in equilibrium with elemental Ti. It would be −1.94 eV on Ti1 and −1.43 eV on Ti2, in the growth that favours each. At saturation the heat on W is 1.10 eV, with chemical potentials, counted from the elements at 0 K, of −3.71 eV for P and −0.11 eV for W, in equilibrium with solid Ti₃P from the Materials Project. The higher that is, the less dissolves. The host lies 81 meV per atom above its competing phases, which set the chemical potentials. Its own atoms' are on average that much higher, and one element's may be several times that, which would shift the heats.", "Relaxing moves the nearest atoms: 14 Ti by 0.03 Å outwards on average. By the cell's stress and the host's bulk modulus, each atom of P would shrink the crystal by 1.8 Å³, or 11% of a mean atom's volume. The P has next to no moment. It changes the crystal's net moment by +0.73 μB.", "The remaining notes are on the crystal's structure and ground state.", "Another structure of this formula, one from Alexandria in space group P2_1/m, lies 12 meV per atom below the crystal."]}, "run_times": {"this_property": ["Choice of a supercell: 2 s on 16 vCPUs (AMD EPYC).", "r²SCAN single point, 3 runs (4 atoms, 3,456 k-points, spin-polarised): 10 to 15 s each on 4 vCPUs (AMD EPYC), summing to 37 s.", "r²SCAN single point, 3 runs (64 atoms, 6×6×6 k-mesh, spin-polarised): 1.9 to 4.9 min each on 16 vCPUs (AMD EPYC), summing to 9.0 min.", "r²SCAN relaxation in a fixed cell, 6 runs (64 atoms, 3×3×3 k-mesh, spin-polarised): from 49 s (3 steps) to 2.4 min (5 steps) on 16 vCPUs (AMD EPYC), summing to 8.1 min.", "Together these used 4.6 vCPU-hours.", "Its runs, timed or not, include those on the perfect crystal, but not any shared ones behind its elements' energies and its competing phases."]}}